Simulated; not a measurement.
{"material": "R32 Ni₃Se₂(01-12) on R-3c GaF₃(10-14)", "family": "metals on semiconductors and insulators", "design": {"substrate": "GaF3", "film": "Ni3Se2", "fit": 1}, "method": "One abrupt interface between two stoichiometric slabs in vacuum, at 0 K, with the film strained to the substrate. Indices are on the axes of each space group's standard setting. Each crystal was relaxed beforehand in r²SCAN+rVV10 in VASP. The learned potential PET-MAD ranked its faces and endings, and with D3 chose the arrangement, and but for magnetic metals and some other magnets set the film's thinning and inner displacements and each slab's far face, which DFT holds as they are. r²SCAN+rVV10 in our DFT code (PAW, 480 eV, dipole correction) relaxed up to 6 Å on each side of the interface, and the same atoms of each slab alone, for up to three pairs of endings. The values are those of the pair with the highest work of separation less the cost of its two cuts, which is the potential's less what the bare slabs gain in DFT. Band edges are those of the unstrained bulk crystals in HSE06, plus any spin–orbit shift from r²SCAN in VASP, lined up by the atoms' potentials in each slab's middle, and followed to the interface along any field there.", "check_against_measurements": {"summary": "The barriers were compared with published measurements on 249 pairs, whatever face was measured and with a pair's two barriers related by its measured gap, and were 0.45 eV off for electrons and 0.53 for holes (root mean square), with the largest misses on wide gaps. Their differences between two substrates under one metal beat predicting none, though for electrons only narrowly without the gaps of over 5 eV, but those between two metals on one substrate didn't: they were 0.44 eV off against 0.38, though 70% of those measured at 0.2 eV or more had the right sign. The works were compared with those of 62 pairs, mostly from liquid drops on ceramics or glass and then raised by 28% (the median by which the solid metals' calculated surface energies exceed their liquids' measured surface tensions), and were 0.76 J/m² too high on average, most of all on nitrides, SiC and diamond, and their differences were worse than predicting none (1.04 against 0.54 J/m²). The dipole is unchecked. Where two metals' barriers were calculated to differ by 0.65 eV or more, the measured difference was typically a third of that, so a ranking of metals is the calculation's, and may not hold in real contacts. The 25 electron barriers that were calculated at 0.6 eV or less, with 1.5 eV or more for holes, were 0.5 eV too low on average. About a fifth of the library was added after this comparison: most of its magnets, ordered alloys and semimetals, every crystal of over 24 atoms, and those with Pr, Nd or a noble gas. Eleven electron barriers with those metals, seven of them Cr's, were then 0.77 eV off, or 0.43 without Cr on BN, which was 2.2 eV too low. Three more were stopped unfinished.", "properties": {"electron barrier": {"bar": "missed, with an error in a change of substrate of 0.63 eV, against a bar of 0.40 and 1.31 for predicting no change", "least_change_taken_as_resolved": "0.65 eV"}, "hole barrier": {"bar": "missed, with an error in a change of substrate of 0.80 eV, against a bar of 0.40 and 1.71 for predicting no change", "least_change_taken_as_resolved": "0.8 eV"}}, "failed": {"a barrier's change between two metals on one substrate": "an error of 0.44 eV, against a bar of 0.40 and 0.38 for predicting no change", "work of separation": "an error in a change of 1.04 J/m², against a bar of 0.45 and 0.54 for predicting no change"}}, "known_limit": "Against measurements of liquid metals on crystals with a gap, this method's works of separation did worse than predicting no change. They are those of ideal, clean faces, and can be many times the measured ones, above all on diamond, SiC and nitrides. Our DFT code often warns that a k-mesh, which is shifted off Γ, lacks the crystal's symmetry. For 107 bulk crystals with that warning, the HSE06 gaps were within 0.1 eV of VASP's. Its effect on the slabs is untested.", "warnings": ["Nothing tests how far the two crystals would react in time, or whether this interface could be grown. Other faces, endings or oxygen contents can give very different values."], "caution": "Some of these results are doubtful; see the notes after them.", "substrate": {"formula": "GaF3", "space_group": "R-3c", "lattice_lengths_A": [4.829, 4.829, 13.186], "face": "(10-14)", "cells_in_the_ending": 1, "outer_planes_before_relaxing": "F₂, Ga₂F₂ at 0.9 Å, F₂ at 1.9 Å, F₂ at 2.6 Å", "on_the_relaxed_bare_face": "each element's outermost atom lies at a depth of 0.0 Å for F and 1.5 Å for Ga", "hse06_gap_eV": 7.76, "r2scan_rvv10_gap_without_spin_orbit_coupling_eV": 6.19, "spin_orbit_coupling_included": true, "bare_ionisation_energy_eV": 13.48, "bare_electron_affinity_eV": 5.72}, "film": {"formula": "Ni3Se2", "space_group": "R32", "lattice_lengths_A": [5.96, 5.96, 7.173], "face": "(01-12)", "cells_in_the_ending": 1, "outer_planes_before_relaxing": "Se, Ni at 0.8 Å, Ni at 1.5 Å, Ni at 2.3 Å (the cut goes through a plane of Se₂, and leaves it partly filled, with Se)", "on_the_relaxed_bare_face": "each element's outermost atom lies at a depth of 0.0 Å for Se and 0.8 Å for Ni", "note": "The lattice lengths are the unstrained crystal's, and the bare levels the strained film's.", "bare_work_function_eV": 4.91}, "fit": "4 cells of Ni₃Se₂(01-12) on 3 of GaF₃(10-14), with [01-1-1] along [3-2-1-1], in 102.9 Å² and 248 atoms; the film is strained by +3.6% and −0.6% in the plane and −1.3% along its normal", "values": {"electron_barrier_eV": 1.41, "hole_barrier_eV": 6.35, "work_of_separation_J_per_m2": 0.66, "shortest_distance_across_A": 1.95, "interface_dipole_eV": -2.22}, "standard_errors": {}, "definitions": {"electron_barrier_eV": "The substrate's conduction edge less the Fermi level.", "hole_barrier_eV": "The Fermi level less the substrate's valence edge.", "work_of_separation_J_per_m2": "The energy to part the interface into two relaxed slabs, with the film still strained.", "shortest_distance_across_A": "The shortest distance between an atom of the substrate and one of the film.", "interface_dipole_eV": "How far joining raises the film's levels against the substrate's, from where a common vacuum level puts them."}, "search": ["the learned potential PET-MAD, with D3's dispersion, relaxed 32 placings, and has a work of separation of 0.79 J/m² for this one", "GaF₃ ends, before relaxing and in one cell of its face, in F₂, Ga₂F₂ at 0.9 Å, F₂ at 1.9 Å, F₂ at 2.6 Å", "Ni₃Se₂ ends, before relaxing and in one cell of its face, in Se, Ni at 0.8 Å, Ni at 1.5 Å, Ni at 2.3 Å (the cut goes through a plane of Se₂, and leaves it partly filled, with Se)", "Ni₃Se₂ is chiral, and the search may have laid it in either hand"], "other_endings": [], "bonding": "shortest distance across 1.95 Å (Ni–F, the film's atom first); contacts within 1.17 times their covalent radii and 0.7 Å of both atoms' shortest: Ni–F 3.9 per nm² at 1.95–2.12 Å, Se–Ga 3.9 per nm² at 2.44–2.70 Å", "structure": {"cell_A": [[4.829, 7.1, 0.0], [-9.658, 7.1, 0.0], [0.0, 0.0, 44.8]], "symbols": "F F Ga Ga F F F F F F Ga Ga F F F F F F Ga Ga F F F F F F Ga Ga F F F F F F Ga Ga F F F F F F Ga Ga F F F F F F Ga Ga F F F F F F Ga Ga F F F F F F Ga Ga F F F F F F Ga Ga F F F F F F Ga Ga F F F F F F Ga Ga F F F F F F Ga Ga F F F F F F Ga Ga F F F F F F Ga Ga F F F F F F Ga Ga F F F F F F Ga Ga F F F F F F Ga Ga F F F F F F Ga Ga F F F F F F Ga Ga F F F F F F Ga Ga F F F F Se Ni Ni Ni Se Se Ni Ni Ni Se Se Ni Ni Ni Se Se Ni Ni Ni Se Se Ni Ni Ni Se Se Ni Ni Ni Se Se Ni Ni Ni Se Se Ni Ni Ni Se Se Ni Ni Ni Se Se Ni Ni Ni Se Se Ni Ni Ni Se Se Ni Ni Ni Se Se Ni Ni Ni Se Se Ni Ni Ni Se Se Ni Ni Ni Se Se Ni Ni Ni Se", "substrate_atoms": 168, "positions_from_the_learned_potential_A": [[-3.94, 12.59, 7.1], [-0.92, 9.06, 7.14], [-4.88, 8.7, 8.59], [-4.78, 12.25, 8.58], [-4.16, 10.46, 8.69], [-5.48, 6.91, 8.69], [-1.53, 11.7, 9.43], [-3.29, 8.15, 9.43], [-0.93, 9.05, 10.21], [-3.89, 12.6, 10.2], [-2.39, 11.98, 11.13], [-2.44, 8.43, 11.13], [-6.6, 6.67, 11.15], [-3.06, 10.22, 11.15], [-3.97, 7.86, 12.06], [-5.69, 4.31, 12.05], [-3.29, 12.29, 12.77], [-1.54, 8.74, 12.77], [-4.83, 8.16, 13.71], [-4.83, 11.71, 13.71], [-4.17, 9.94, 13.71], [-5.49, 6.39, 13.71], [-1.54, 11.13, 14.65], [-3.29, 7.58, 14.65], [-0.88, 8.48, 15.36], [-3.95, 12.03, 15.36], [-2.41, 11.45, 16.3], [-2.41, 7.9, 16.3], [-6.59, 6.12, 16.3], [-3.07, 9.67, 16.3], [-3.95, 7.32, 17.24], [-0.88, 10.87, 17.24], [-3.29, 11.76, 17.95], [-1.54, 8.21, 17.95], [-4.83, 7.63, 18.89], [-4.83, 11.18, 18.89], [-4.17, 9.41, 18.89], [-5.49, 5.86, 18.89], [-1.53, 10.58, 19.84], [-8.07, 7.03, 19.73], [-0.89, 7.9, 20.59], [-3.95, 11.48, 20.56], [-2.4, 10.93, 21.44], [-2.42, 7.38, 21.54], [-6.58, 5.61, 21.49], [-3.06, 9.15, 21.59], [-8.84, 6.76, 22.16], [-0.89, 10.34, 22.43], [-3.27, 11.27, 23.11], [-1.48, 7.65, 23.23], [-5.14, 7.23, 24.1], [-4.72, 10.84, 24.12], [-4.47, 8.99, 24.35], [-5.52, 5.4, 24.06], [-1.76, 10.07, 24.94], [-8.09, 6.35, 24.72], [0.88, 5.49, 7.1], [-5.75, 9.06, 7.14], [-0.05, 1.6, 8.59], [0.05, 5.15, 8.58], [0.67, 3.36, 8.69], [4.18, 6.91, 8.69], [-6.36, 11.7, 9.43], [-8.12, 8.15, 9.43], [-5.76, 9.05, 10.21], [0.94, 5.5, 10.2], [2.44, 4.88, 11.13], [-7.27, 8.43, 11.13], [3.06, 6.67, 11.15], [1.77, 3.12, 11.15], [-8.8, 7.86, 12.06], [-5.69, 11.41, 12.05], [1.54, 5.19, 12.77], [-6.37, 8.74, 12.77], [0.0, 1.06, 13.71], [0.0, 4.61, 13.71], [0.66, 2.84, 13.71], [4.17, 6.39, 13.71], [-6.37, 11.13, 14.65], [-8.12, 7.58, 14.65], [-5.71, 8.48, 15.36], [0.88, 4.93, 15.36], [2.41, 4.35, 16.3], [-7.24, 7.9, 16.3], [3.07, 6.12, 16.3], [-7.9, 9.67, 16.3], [-8.78, 7.32, 17.24], [-5.71, 10.87, 17.24], [1.54, 4.66, 17.95], [-6.37, 8.21, 17.95], [0.0, 0.53, 18.89], [-0.0, 4.08, 18.89], [0.66, 2.31, 18.89], [-5.49, 12.96, 18.89], [-6.32, 10.58, 19.88], [1.52, 7.06, 19.89], [-5.68, 7.96, 20.57], [0.9, 4.4, 20.55], [2.43, 3.82, 21.47], [-7.26, 7.38, 21.34], [3.09, 5.59, 21.48], [-7.91, 9.16, 21.43], [1.01, 6.74, 22.53], [-5.78, 10.35, 22.62], [1.51, 4.18, 23.11], [-6.53, 7.79, 23.07], [-9.49, 7.06, 23.87], [0.04, 3.54, 24.07], [0.74, 1.78, 23.96], [-5.62, 12.46, 23.98], [-4.44, 11.09, 25.9], [0.93, 6.8, 25.65], [-3.94, 5.49, 7.1], [-0.92, 1.96, 7.14], [-0.05, 8.7, 8.59], [-4.78, 5.15, 8.58], [-4.16, 3.36, 8.69], [-0.65, 6.91, 8.69], [-1.53, 4.6, 9.43], [1.54, 8.15, 9.43], [-0.93, 1.95, 10.21], [-3.89, 5.5, 10.2], [-2.39, 4.88, 11.13], [2.39, 8.43, 11.13], [-1.77, 6.67, 11.15], [-3.06, 3.12, 11.15], [0.86, 7.86, 12.06], [-0.86, 4.31, 12.05], [-3.29, 5.19, 12.77], [-1.54, 1.64, 12.77], [-0.0, 8.16, 13.71], [-4.83, 4.61, 13.71], [0.66, 9.94, 13.71], [-0.66, 6.39, 13.71], [-1.54, 4.03, 14.65], [1.54, 7.58, 14.65], [-0.88, 1.38, 15.36], [-3.95, 4.93, 15.36], [-2.41, 4.35, 16.3], [2.41, 7.9, 16.3], [-1.76, 6.12, 16.3], [-3.07, 2.57, 16.3], [0.88, 7.32, 17.24], [-0.88, 3.77, 17.24], [-3.29, 4.66, 17.95], [3.29, 8.21, 17.95], [-0.0, 7.63, 18.89], [-4.83, 4.08, 18.89], [0.66, 9.41, 18.89], [-0.66, 5.86, 18.89], [-1.52, 3.54, 19.93], [-3.35, 7.04, 19.95], [-0.86, 0.88, 20.54], [-3.99, 4.39, 20.58], [-2.48, 3.81, 21.53], [2.47, 7.37, 21.46], [-1.85, 5.6, 21.64], [1.74, 9.12, 21.55], [-3.9, 6.94, 22.75], [-0.97, 3.26, 22.55], [-3.36, 4.08, 23.22], [3.35, 7.69, 23.14], [0.07, 7.09, 24.07], [-0.15, 10.66, 24.12], [0.58, 8.87, 24.2], [-0.61, 5.34, 24.21], [-1.11, 3.1, 25.44], [-5.8, 7.29, 25.82], [-6.39, 7.45, 37.7], [-7.92, 5.9, 36.9], [-2.4, 10.81, 36.03], [-7.14, 7.86, 35.49], [-4.14, 5.51, 34.82], [-2.85, 12.73, 34.67], [-1.1, 11.3, 34.01], [-4.73, 12.68, 33.3], [-4.72, 5.99, 32.58], [-6.56, 7.31, 31.89], [-0.47, 10.9, 31.8], [-3.51, 13.06, 31.06], [-2.31, 10.92, 30.34], [-7.13, 7.73, 29.63], [-4.17, 5.58, 29.1], [-2.91, 12.65, 28.76], [-1.06, 11.36, 28.1], [-7.18, 9.18, 27.6], [-4.61, 6.11, 26.87], [-4.07, 3.91, 26.4], [-1.56, 3.9, 37.7], [-3.09, 2.35, 36.9], [2.43, 7.26, 36.03], [-2.31, 4.31, 35.49], [0.69, 1.96, 34.82], [1.97, 9.18, 34.67], [3.73, 7.75, 34.01], [0.1, 9.13, 33.3], [0.11, 2.44, 32.58], [-1.73, 3.76, 31.89], [4.36, 7.35, 31.8], [1.31, 9.51, 31.14], [2.49, 7.29, 30.44], [-2.33, 4.21, 29.69], [0.69, 1.95, 29.05], [2.0, 9.11, 28.97], [3.68, 7.7, 28.38], [-2.37, 5.5, 27.58], [0.06, 2.33, 26.89], [4.12, 7.3, 26.23], [-3.98, 11.0, 37.7], [-5.5, 9.45, 36.9], [-4.82, 7.26, 36.03], [-4.73, 11.41, 35.49], [-1.73, 9.06, 34.82], [-5.27, 9.18, 34.67], [-3.51, 7.75, 34.01], [-7.15, 9.13, 33.3], [-2.3, 9.54, 32.58], [-4.14, 10.86, 31.89], [-2.88, 7.35, 31.8], [-5.93, 9.52, 31.09], [-4.73, 7.38, 30.4], [-4.72, 11.3, 29.63], [-1.7, 9.14, 28.96], [-5.29, 9.13, 28.83], [-3.48, 7.8, 28.26], [-4.84, 12.61, 27.46], [-2.03, 9.38, 26.73], [-2.63, 7.23, 26.14], [0.85, 7.45, 37.7], [-0.67, 5.9, 36.9], [0.01, 3.71, 36.03], [0.1, 7.86, 35.49], [3.1, 5.51, 34.82], [-0.44, 5.63, 34.67], [1.31, 4.2, 34.01], [-2.32, 5.58, 33.3], [2.53, 5.99, 32.58], [0.69, 7.31, 31.89], [1.95, 3.8, 31.8], [-1.1, 5.97, 31.1], [0.08, 3.78, 30.4], [0.09, 7.76, 29.66], [3.06, 5.48, 29.02], [-0.51, 5.59, 28.85], [1.21, 4.21, 28.24], [0.2, 9.23, 27.67], [2.39, 5.92, 26.81], [1.89, 3.69, 26.1]], "relaxed_positions_A": [[-3.94, 12.59, 7.1], [-0.92, 9.06, 7.14], [-4.88, 8.7, 8.59], [-4.78, 12.25, 8.58], [-4.16, 10.46, 8.69], [-5.48, 6.91, 8.69], [-1.53, 11.7, 9.43], [-3.29, 8.15, 9.43], [-0.93, 9.05, 10.21], [-3.89, 12.6, 10.2], [-2.39, 11.98, 11.13], [-2.44, 8.43, 11.13], [-6.6, 6.67, 11.15], [-3.06, 10.22, 11.15], [-3.97, 7.86, 12.06], [-5.69, 4.31, 12.05], [-3.29, 12.29, 12.77], [-1.54, 8.74, 12.77], [-4.83, 8.16, 13.71], [-4.83, 11.71, 13.71], [-4.17, 9.94, 13.71], [-5.49, 6.39, 13.71], [-1.54, 11.13, 14.65], [-3.29, 7.58, 14.65], [-0.88, 8.48, 15.36], [-3.95, 12.03, 15.36], [-2.41, 11.45, 16.3], [-2.41, 7.9, 16.3], [-6.59, 6.12, 16.3], [-3.07, 9.67, 16.3], [-3.95, 7.32, 17.24], [-0.88, 10.87, 17.24], [-3.29, 11.76, 17.95], [-1.54, 8.21, 17.95], [-4.83, 7.63, 18.89], [-4.83, 11.18, 18.89], [-4.17, 9.41, 18.89], [-5.49, 5.86, 18.89], [-1.54, 10.58, 19.8], [-8.08, 7.07, 19.75], [-0.91, 7.91, 20.55], [-3.95, 11.49, 20.52], [-2.39, 10.94, 21.43], [-2.45, 7.39, 21.54], [-6.57, 5.61, 21.42], [-3.06, 9.17, 21.51], [-8.83, 6.78, 22.17], [-0.89, 10.37, 22.4], [-3.27, 11.27, 23.07], [-1.51, 7.67, 23.19], [-5.01, 7.22, 24.21], [-4.74, 10.9, 24.09], [-4.49, 9.07, 24.27], [-5.51, 5.41, 24.0], [-1.8, 9.99, 24.86], [-8.16, 6.22, 24.67], [0.88, 5.49, 7.1], [-5.75, 9.06, 7.14], [-0.05, 1.6, 8.59], [0.05, 5.15, 8.58], [0.67, 3.36, 8.69], [4.18, 6.91, 8.69], [-6.36, 11.7, 9.43], [-8.12, 8.15, 9.43], [-5.76, 9.05, 10.21], [0.94, 5.5, 10.2], [2.44, 4.88, 11.13], [-7.27, 8.43, 11.13], [3.06, 6.67, 11.15], [1.77, 3.12, 11.15], [-8.8, 7.86, 12.06], [-5.69, 11.41, 12.05], [1.54, 5.19, 12.77], [-6.37, 8.74, 12.77], [0.0, 1.06, 13.71], [0.0, 4.61, 13.71], [0.66, 2.84, 13.71], [4.17, 6.39, 13.71], [-6.37, 11.13, 14.65], [-8.12, 7.58, 14.65], [-5.71, 8.48, 15.36], [0.88, 4.93, 15.36], [2.41, 4.35, 16.3], [-7.24, 7.9, 16.3], [3.07, 6.12, 16.3], [-7.9, 9.67, 16.3], [-8.78, 7.32, 17.24], [-5.71, 10.87, 17.24], [1.54, 4.66, 17.95], [-6.37, 8.21, 17.95], [0.0, 0.53, 18.89], [0.0, 4.08, 18.89], [0.66, 2.31, 18.89], [-5.49, 12.96, 18.89], [-6.34, 10.6, 19.84], [1.51, 7.08, 19.87], [-5.69, 7.97, 20.53], [0.9, 4.41, 20.51], [2.43, 3.84, 21.46], [-7.23, 7.38, 21.41], [3.08, 5.62, 21.41], [-7.88, 9.17, 21.4], [0.99, 6.78, 22.53], [-5.77, 10.4, 22.53], [1.51, 4.19, 23.05], [-6.44, 7.71, 23.08], [-9.51, 7.06, 23.89], [0.06, 3.55, 24.1], [0.73, 1.76, 23.9], [-5.68, 12.47, 23.88], [-4.53, 11.09, 25.88], [0.7, 6.94, 25.75], [-3.94, 5.49, 7.1], [-0.92, 1.96, 7.14], [-0.05, 8.7, 8.59], [-4.78, 5.15, 8.58], [-4.16, 3.36, 8.69], [-0.65, 6.91, 8.69], [-1.53, 4.6, 9.43], [1.54, 8.15, 9.43], [-0.93, 1.95, 10.21], [-3.89, 5.5, 10.2], [-2.39, 4.88, 11.13], [2.39, 8.43, 11.13], [-1.77, 6.67, 11.15], [-3.06, 3.12, 11.15], [0.86, 7.86, 12.06], [-0.86, 4.31, 12.05], [-3.29, 5.19, 12.77], [-1.54, 1.64, 12.77], [0.0, 8.16, 13.71], [-4.83, 4.61, 13.71], [0.66, 9.94, 13.71], [-0.66, 6.39, 13.71], [-1.54, 4.03, 14.65], [1.54, 7.58, 14.65], [-0.88, 1.38, 15.36], [-3.95, 4.93, 15.36], [-2.41, 4.35, 16.3], [2.41, 7.9, 16.3], [-1.76, 6.12, 16.3], [-3.07, 2.57, 16.3], [0.88, 7.32, 17.24], [-0.88, 3.77, 17.24], [-3.29, 4.66, 17.95], [3.29, 8.21, 17.95], [0.0, 7.63, 18.89], [-4.83, 4.08, 18.89], [0.66, 9.41, 18.89], [-0.66, 5.86, 18.89], [-1.52, 3.56, 19.9], [-3.33, 7.06, 19.9], [-0.88, 0.89, 20.51], [-3.96, 4.39, 20.54], [-2.46, 3.83, 21.55], [2.45, 7.39, 21.47], [-1.84, 5.62, 21.57], [1.76, 9.14, 21.49], [-3.92, 6.95, 22.64], [-0.94, 3.29, 22.52], [-3.37, 4.1, 23.18], [3.35, 7.71, 23.09], [0.03, 7.13, 24.07], [-0.18, 10.68, 24.12], [0.59, 8.9, 24.09], [-0.59, 5.36, 24.16], [-1.24, 3.05, 25.3], [-6.03, 7.33, 25.76], [-6.6, 7.45, 37.62], [-8.12, 5.9, 36.82], [-2.61, 10.81, 35.95], [-7.35, 7.86, 35.42], [-4.35, 5.51, 34.74], [-3.06, 12.72, 34.6], [-1.31, 11.3, 33.93], [-4.94, 12.67, 33.22], [-4.92, 5.99, 32.5], [-6.76, 7.31, 31.82], [-0.67, 10.9, 31.72], [-3.71, 13.05, 30.97], [-2.54, 10.89, 30.26], [-7.33, 7.73, 29.56], [-4.38, 5.57, 29.07], [-3.1, 12.64, 28.68], [-1.29, 11.28, 28.05], [-7.39, 9.12, 27.5], [-4.99, 6.06, 26.93], [-4.23, 3.91, 26.4], [-1.77, 3.9, 37.62], [-3.29, 2.35, 36.82], [2.22, 7.26, 35.95], [-2.52, 4.31, 35.42], [0.48, 1.96, 34.74], [1.77, 9.17, 34.6], [3.52, 7.75, 33.93], [-0.11, 9.12, 33.22], [-0.1, 2.44, 32.5], [-1.93, 3.76, 31.82], [4.16, 7.35, 31.72], [1.09, 9.51, 31.05], [2.27, 7.3, 30.36], [-2.53, 4.2, 29.61], [0.48, 1.95, 28.99], [1.78, 9.1, 28.89], [3.48, 7.69, 28.3], [-2.63, 5.44, 27.47], [-0.15, 2.32, 26.85], [3.96, 7.27, 26.16], [-4.19, 11.0, 37.62], [-5.71, 9.45, 36.82], [-5.02, 7.26, 35.95], [-4.93, 11.41, 35.42], [-1.93, 9.06, 34.74], [-5.47, 9.17, 34.6], [-3.72, 7.75, 33.93], [-7.35, 9.12, 33.22], [-2.51, 9.54, 32.5], [-4.35, 10.86, 31.82], [-3.09, 7.35, 31.72], [-6.14, 9.51, 31.0], [-4.95, 7.39, 30.32], [-4.93, 11.29, 29.56], [-1.95, 9.09, 28.9], [-5.48, 9.13, 28.75], [-3.71, 7.75, 28.14], [-5.05, 12.59, 27.44], [-2.24, 9.32, 26.63], [-2.97, 7.17, 25.98], [0.64, 7.45, 37.62], [-0.88, 5.9, 36.82], [-0.19, 3.71, 35.95], [-0.1, 7.86, 35.42], [2.9, 5.51, 34.74], [-0.65, 5.62, 34.6], [1.11, 4.2, 33.93], [-2.52, 5.57, 33.22], [2.32, 5.99, 32.5], [0.48, 7.31, 31.82], [1.74, 3.8, 31.72], [-1.31, 5.96, 31.02], [-0.13, 3.79, 30.31], [-0.13, 7.74, 29.58], [2.85, 5.47, 28.99], [-0.74, 5.58, 28.75], [1.0, 4.17, 28.16], [-0.03, 9.18, 27.59], [2.22, 5.9, 26.8], [1.77, 3.71, 26.02]], "largest_force_eV_per_A": 0.184}, "notes_on_the_results": {"warnings": ["The joined cell has rearranged, moving an atom of F in GaF₃ by 3.0 Å and an atom of Se in Ni₃Se₂ by 1.4 Å, and another search could end elsewhere.", "The calculated cell of GaF₃ differs in shape from its measured one by over 5%, so the fit and the strains may not be the real crystal's."]}, "run_times": ["structure search with the learned potential PET-MAD and D3 (248 atoms): 836 s on 16 vCPUs (AMD EPYC).", "r²SCAN+rVV10 potentials and edges of a bulk crystal in our DFT code (8 atoms): 7 s on 16 vCPUs (AMD EPYC).", "HSE06 band edges of a bulk crystal in our DFT code (8 atoms): 15 s on 16 vCPUs (Intel Xeon).", "r²SCAN+rVV10 relaxation of a slab in our DFT code, 3 runs (80 to 248 atoms): 185 to 2,858 s each on 16 vCPUs (Intel Xeon).", "r²SCAN+rVV10 single point of a slab in our DFT code (248 atoms): 651 s on 60 vCPUs (Intel Xeon).", "r²SCAN+rVV10 single point of a slab in our DFT code, 2 runs (80 to 168 atoms): 103 to 573 s each on 16 vCPUs (Intel Xeon)."]}